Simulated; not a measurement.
{"material": "amorphous Al₁O₁.₀₉N₀.₂₇ on monolayer WS₂", "family": "amorphous insulators on monolayer channels", "design": {"channel": "WS2", "host": "Al", "guest": null, "share": 0.4, "nitrogen": 0.2}, "what": "one periodic stack of amorphous Al₁O₁.₀₉N₀.₂₇ and monolayer WS₂, with two interfaces", "formula": "Al59W12H8N17O67S24", "method": "A stack is periodic, with one perfect trigonal prismatic sheet of 12 formula units between the two faces of a film of the insulator. The film was melted and quenched alone by the learned potential PET-MAD, with every mass set to 25 u, and four hydrogens on each face, which extra anions balance (two H₂O in an oxide). Restraints kept it within 21 Å, the anions apart, and each hydrogen on an anion near its face. That potential, with D3's dispersion, laid the sheet on the film and set the stack's height. Then r²SCAN+rVV10 relaxed its atoms for up to about eight steps at Γ, and r²SCAN at one other k-point lined up the sheet and the film's middle by the potentials at their atoms. The insulator's edges are medians over 6 cells of the glass alone, which PET-MAD quenched and r²SCAN relaxed. They are from PBE0 with 1/ε∞ of exact exchange, in one snapshot of PET-MAD's zero-point and 300 K vibrations. The sheet is cut from the 2H crystal, as r²SCAN+rVV10 relaxes that. Its edges are the free sheet's in HSE06, each moved as spin–orbit coupling moves r²SCAN's. The code is our DFT code, but for the crystal, the spin–orbit shifts and the glass's ε∞, which are VASP's.", "check_against_measurements": {"summary": "This method failed its check, against 20 barriers for holes by photoemission on MoS₂ and WS₂ of one or more layers. A change of insulator was 1.31 eV off (root mean square), where 0.5 was allowed and predicting no change gives 1.28. The values were 1.0 eV off, and the worst, one each of TiO₂ and ZnO, 2.5 eV. Three changes of channel on silica were 0.95 eV off, against 0.57. Six conduction edges by internal photoemission were from 0.4 eV too low to 1.4 eV too high. These figures are from before hydrogen was tethered to the anions in the melt. The channel's gap, which the barrier for electrons subtracts, is unchecked, as are the density, the permittivity and the bonds.", "properties": {}}, "caveats": ["The barriers rest on the dipoles of the film's faces, which the potential and the assumed amount of hydrogen set, and the standard errors leave that out. The potential feels no long-range field, and nothing keeps a film unpolarised. So a stack's barriers are for the film's middle, between faces whose own can differ by 2 eV. An insulator that is grown on a sheet may meet it quite differently, and its screening of the sheet's gap isn't included.", "A stack has a gap if r²SCAN gives it over 0.3 eV at its one k-point. The others are averaged in, and the mean is unsound if they are the majority.", "By our own rule, a cell is partly crystallised if its cations' strongest Bragg peak is over half a perfect crystal's. Glassy ones have 0.15 to 0.4 of it, and some lie between.", "The hybrid's gaps of these glasses can miss those of real films by about 2 eV either way. Silica's is 9.9 eV against a measured 8.9 (Afanas'ev and Stesmans, 2000).", "The quick quench leaves defects in some films, such as molecules of water, or silicon with under four anions."], "against_photoemission": "This very pair wasn't compared. In the check's Al₂O₃ on monolayer WS₂, the barrier for holes is 0.32 eV above one group's measured value. Nitrogen moves the valence edge, and this design may miss by another amount.", "this_stack": {"electron_barrier_ev": 1.701, "hole_barrier_ev": 2.134, "r2scan_gap_at_one_k_point_ev": 1.822}, "mean_of_all_stacks": {"electron_barrier_ev": 1.687, "hole_barrier_ev": 2.151, "percent_with_a_gap": 100.0}, "partly_crystallised": false, "strongest_bragg_peak_of_the_cations": 0.275, "closest_pair_across_without_hydrogen": {"atoms": "S–Al", "angstrom": 2.4}, "hydrogens_on_no_anion": 0, "oxygens_with_two_or_more_hydrogens": 0, "quench_ps": 14.1, "structure_from_learned_potential": {"lattice_angstrom": [[10.97, 0.0, 0.0], [-5.485, 9.5, 0.0], [0.0, 0.0, 25.502]], "sites_fractional": [["W", 0.1652, 0.6758, 0.0591], ["S", 0.8333, 0.3437, 0.9987], ["S", 0.8325, 0.3428, 0.1209], ["W", 0.3343, 0.0091, 0.0595], ["S", 0.9986, 0.6762, 0.998], ["S", 0.9997, 0.6761, 0.121], ["W", 0.1654, 0.1779, 0.0605], ["S", 0.8313, 0.8418, 0.9984], ["S", 0.832, 0.8425, 0.1213], ["W", 0.3326, 0.5104, 0.0601], ["S", 0.9995, 0.1755, 0.9984], ["S", 0.9991, 0.1767, 0.1212], ["W", 0.4995, 0.8422, 0.0597], ["S", 0.1664, 0.5093, 0.9978], ["S", 0.1636, 0.5085, 0.1196], ["W", 0.5003, 0.3427, 0.0606], ["S", 0.1644, 0.0097, 0.0006], ["S", 0.166, 0.0089, 0.1204], ["W", 0.6654, 0.6755, 0.06], ["S", 0.3349, 0.3449, 0.0003], ["S", 0.3324, 0.3439, 0.1217], ["W", 0.8327, 0.009, 0.0598], ["S", 0.4989, 0.6757, 0.9985], ["S", 0.4988, 0.6763, 0.1212], ["W", 0.6665, 0.1763, 0.0595], ["S", 0.3334, 0.8424, 0.9982], ["S", 0.3322, 0.8417, 0.1206], ["W", 0.8324, 0.5097, 0.0598], ["S", 0.4999, 0.1766, 0.9985], ["S", 0.4993, 0.1747, 0.1211], ["W", 0.9961, 0.8403, 0.0599], ["S", 0.6654, 0.5087, 0.9986], ["S", 0.6662, 0.51, 0.1216], ["W", 0.9987, 0.3422, 0.0592], ["S", 0.6662, 0.0093, 0.9984], ["S", 0.6657, 0.0095, 0.1209], ["N", 0.3645, 0.0153, 0.7805], ["Al", 0.0955, 0.6577, 0.8154], ["O", 0.1653, 0.4425, 0.3092], ["O", 0.2124, 0.5467, 0.6575], ["O", 0.8244, 0.0397, 0.6419], ["Al", 0.652, 0.9038, 0.44], ["N", 0.0246, 0.9487, 0.6181], ["O", 0.4153, 0.9996, 0.5285], ["O", 0.4031, 0.7051, 0.3155], ["Al", 0.3877, 0.3634, 0.5422], ["O", 0.3153, 0.9623, 0.6161], ["Al", 0.5996, 0.0968, 0.5174], ["O", 0.9743, 0.5555, 0.4851], ["N", 0.068, 0.1525, 0.8014], ["Al", 0.1171, 0.8473, 0.6291], ["O", 0.6686, 0.9819, 0.318], ["O", 0.9859, 0.2772, 0.8681], ["O", 0.9111, 0.7148, 0.4034], ["O", 0.5386, 0.9975, 0.8679], ["Al", 0.7893, 0.2981, 0.4149], ["O", 0.5933, 0.9351, 0.7678], ["N", 0.6889, 0.5302, 0.4801], ["O", 0.8756, 0.3445, 0.6782], ["Al", 0.5948, 0.6058, 0.4456], ["O", 0.6431, 0.162, 0.3816], ["Al", 0.8128, 0.861, 0.6386], ["Al", 0.9132, 0.7274, 0.7355], ["Al", 0.4999, 0.3771, 0.6338], ["Al", 0.2379, 0.6254, 0.7166], ["Al", 0.8671, 0.596, 0.3463], ["Al", 0.6869, 0.4792, 0.7927], ["O", 0.0856, 0.5564, 0.7568], ["O", 0.1165, 0.7339, 0.5781], ["Al", 0.0717, 0.2838, 0.5476], ["N", 0.4808, 0.5267, 0.3893], ["Al", 0.3628, 0.6291, 0.8282], ["O", 0.8639, 0.3138, 0.7926], ["Al", 0.3057, 0.8216, 0.56], ["Al", 0.4015, 0.639, 0.3794], ["O", 0.6178, 0.3297, 0.6549], ["O", 0.1899, 0.029, 0.5222], ["O", 0.22, 0.8518, 0.4419], ["O", 0.8107, 0.0628, 0.4221], ["N", 0.1326, 0.2543, 0.6782], ["O", 0.3533, 0.1433, 0.4209], ["N", 0.9395, 0.3092, 0.3729], ["Al", 0.8928, 0.3682, 0.8614], ["Al", 0.3273, 0.5539, 0.2723], ["O", 0.6949, 0.7911, 0.5823], ["N", 0.7146, 0.5726, 0.8542], ["Al", 0.9067, 0.4309, 0.7398], ["Al", 0.1986, 0.8973, 0.7388], ["O", 0.7261, 0.7931, 0.4344], ["Al", 0.6792, 0.6916, 0.8183], ["O", 0.5566, 0.4875, 0.5746], ["Al", 0.4602, 0.9529, 0.7396], ["O", 0.5518, 0.7414, 0.8425], ["Al", 0.4305, 0.2004, 0.7759], ["O", 0.3426, 0.7291, 0.512], ["Al", 0.9088, 0.1788, 0.7999], ["Al", 0.4976, 0.8843, 0.3379], ["O", 0.7221, 0.2662, 0.889], ["Al", 0.3498, 0.1051, 0.5602], ["Al", 0.5093, 0.006, 0.6217], ["O", 0.1933, 0.0535, 0.7105], ["N", 0.6693, 0.1449, 0.5855], ["O", 0.6587, 0.8194, 0.6861], ["Al", 0.9501, 0.2257, 0.6693], ["O", 0.4795, 0.3061, 0.3499], ["Al", 0.1499, 0.2917, 0.856], ["O", 0.7067, 0.2575, 0.4812], ["O", 0.1977, 0.2863, 0.3908], ["O", 0.4323, 0.481, 0.2761], ["Al", 0.079, 0.5054, 0.3567], ["O", 0.22, 0.2061, 0.8977], ["O", 0.5705, 0.0329, 0.6855], ["Al", 0.797, 0.1183, 0.3534], ["O", 0.3456, 0.5857, 0.7592], ["Al", 0.2099, 0.0008, 0.4538], ["O", 0.8058, 0.4619, 0.5709], ["O", 0.2458, 0.396, 0.5699], ["O", 0.8376, 0.5431, 0.7505], ["Al", 0.626, 0.9239, 0.8336], ["O", 0.2795, 0.9778, 0.8934], ["Al", 0.2138, 0.4121, 0.4426], ["Al", 0.6651, 0.3806, 0.5185], ["Al", 0.7027, 0.9868, 0.7073], ["O", 0.0654, 0.7814, 0.6917], ["O", 0.5994, 0.3002, 0.79], ["Al", 0.8957, 0.8231, 0.4489], ["N", 0.8992, 0.7676, 0.5212], ["Al", 0.8542, 0.5699, 0.4465], ["O", 0.2871, 0.745, 0.8341], ["Al", 0.1695, 0.1205, 0.6455], ["N", 0.9439, 0.0819, 0.5333], ["O", 0.5454, 0.6596, 0.5049], ["Al", 0.4792, 0.1526, 0.3708], ["Al", 0.1627, 0.1841, 0.7414], ["Al", 0.6239, 0.6466, 0.6955], ["O", 0.9887, 0.548, 0.8631], ["O", 0.2905, 0.6083, 0.2142], ["Al", 0.2994, 0.7483, 0.446], ["O", 0.8453, 0.8197, 0.7824], ["Al", 0.5462, 0.4843, 0.3232], ["N", 0.4796, 0.8229, 0.4086], ["O", 0.6328, 0.9524, 0.506], ["N", 0.5975, 0.5726, 0.7627], ["O", 0.0359, 0.0007, 0.4416], ["O", 0.8035, 0.711, 0.676], ["O", 0.9908, 0.9306, 0.8841], ["Al", 0.8164, 0.1012, 0.5777], ["Al", 0.0808, 0.2807, 0.3425], ["O", 0.4826, 0.2598, 0.5252], ["O", 0.4573, 0.8362, 0.5967], ["N", 0.2236, 0.5684, 0.4111], ["O", 0.284, 0.4642, 0.8544], ["N", 0.3306, 0.2267, 0.6059], ["O", 0.9523, 0.1132, 0.3202], ["Al", 0.3578, 0.9332, 0.8467], ["O", 0.0264, 0.6129, 0.329], ["Al", 0.1557, 0.0198, 0.9075], ["O", 0.8638, 0.1255, 0.7313], ["Al", 0.6901, 0.652, 0.5408], ["O", 0.0727, 0.7939, 0.7876], ["Al", 0.9418, 0.9666, 0.8254], ["Al", 0.0083, 0.9549, 0.5466], ["O", 0.3041, 0.81, 0.7177], ["Al", 0.5291, 0.7844, 0.5434], ["N", 0.3906, 0.9805, 0.3304], ["Al", 0.7572, 0.3281, 0.6233], ["O", 0.7993, 0.4526, 0.3945], ["O", 0.8053, 0.013, 0.8355], ["N", 0.4472, 0.4878, 0.6724], ["O", 0.7245, 0.5743, 0.3128], ["O", 0.0612, 0.3035, 0.4784], ["O", 0.3411, 0.2929, 0.7641], ["Al", 0.9663, 0.1168, 0.4613], ["O", 0.9572, 0.2787, 0.5965], ["Al", 0.9558, 0.6287, 0.5419], ["Al", 0.2662, 0.4283, 0.642], ["O", 0.3407, 0.3725, 0.4742], ["Al", 0.3766, 0.3213, 0.4055], ["Al", 0.4152, 0.4722, 0.7447], ["H", 0.938, 0.0379, 0.2974], ["H", 0.2902, 0.9148, 0.3432], ["H", 0.3793, 0.9981, 0.292], ["H", 0.2109, 0.6221, 0.2141], ["H", 0.6031, 0.1011, 0.8778], ["H", 0.2941, 0.2724, 0.9209], ["H", 0.6687, 0.3142, 0.8869], ["H", 0.7931, 0.5979, 0.8802]]}, "structure_after_r2scan": {"lattice_angstrom": [[10.97, 0.0, 0.0], [-5.485, 9.5, 0.0], [0.0, 0.0, 25.502]], "sites_fractional": [["W", 0.1635, 0.6754, 0.0605], ["S", 0.8312, 0.3432, 0.9997], ["S", 0.8311, 0.3421, 0.1225], ["W", 0.3326, 0.0088, 0.0608], ["S", 0.9965, 0.6752, 0.999], ["S", 0.9976, 0.6755, 0.1227], ["W", 0.1638, 0.1777, 0.0617], ["S", 0.8284, 0.8406, 0.9995], ["S", 0.83, 0.8417, 0.123], ["W", 0.3308, 0.5107, 0.0617], ["S", 0.9971, 0.1748, 0.9993], ["S", 0.9968, 0.1761, 0.1228], ["W", 0.4975, 0.8418, 0.0613], ["S", 0.1644, 0.509, 0.9988], ["S", 0.1608, 0.5071, 0.1214], ["W", 0.4985, 0.3423, 0.0621], ["S", 0.1628, 0.0095, 0.0012], ["S", 0.164, 0.0085, 0.1219], ["W", 0.6633, 0.6751, 0.0615], ["S", 0.3337, 0.3454, 0.0015], ["S", 0.3309, 0.3437, 0.1235], ["W", 0.8309, 0.0084, 0.0611], ["S", 0.4974, 0.6757, 0.9996], ["S", 0.4974, 0.6759, 0.1232], ["W", 0.6643, 0.1758, 0.0609], ["S", 0.3318, 0.8418, 0.9993], ["S", 0.3304, 0.8417, 0.1225], ["W", 0.831, 0.5093, 0.0612], ["S", 0.4982, 0.1767, 0.9994], ["S", 0.4978, 0.1743, 0.123], ["W", 0.9946, 0.84, 0.0611], ["S", 0.6636, 0.5083, 0.9999], ["S", 0.665, 0.5093, 0.1233], ["W", 0.9968, 0.3416, 0.0604], ["S", 0.6646, 0.0088, 0.9995], ["S", 0.6644, 0.0091, 0.1225], ["N", 0.3639, 0.0151, 0.7811], ["Al", 0.0955, 0.6569, 0.8154], ["O", 0.1657, 0.4428, 0.3082], ["O", 0.2152, 0.5494, 0.657], ["O", 0.8242, 0.0399, 0.6416], ["Al", 0.6517, 0.9032, 0.4396], ["N", 0.0248, 0.9497, 0.6182], ["O", 0.4154, 0.9995, 0.5282], ["O", 0.4042, 0.7058, 0.3152], ["Al", 0.3885, 0.3639, 0.5416], ["O", 0.3154, 0.9624, 0.6158], ["Al", 0.5995, 0.0971, 0.5164], ["O", 0.9756, 0.5574, 0.4847], ["N", 0.0681, 0.1524, 0.8018], ["Al", 0.1178, 0.8476, 0.629], ["O", 0.6701, 0.9804, 0.3178], ["O", 0.9853, 0.2766, 0.8679], ["O", 0.9112, 0.7143, 0.4028], ["O", 0.5378, 0.9952, 0.8684], ["Al", 0.7892, 0.2969, 0.4139], ["O", 0.5935, 0.9364, 0.768], ["N", 0.6896, 0.5305, 0.4795], ["O", 0.876, 0.3443, 0.6779], ["Al", 0.594, 0.6049, 0.4453], ["O", 0.6424, 0.1619, 0.381], ["Al", 0.8138, 0.8613, 0.6385], ["Al", 0.9132, 0.7268, 0.7353], ["Al", 0.5004, 0.3771, 0.6334], ["Al", 0.2389, 0.6268, 0.7164], ["Al", 0.8673, 0.5959, 0.3457], ["Al", 0.6865, 0.4794, 0.7928], ["O", 0.0859, 0.5561, 0.7565], ["O", 0.1167, 0.7348, 0.5777], ["Al", 0.0721, 0.2839, 0.5471], ["N", 0.4805, 0.5265, 0.3887], ["Al", 0.3633, 0.6285, 0.828], ["O", 0.8633, 0.3133, 0.7924], ["Al", 0.306, 0.8216, 0.5599], ["Al", 0.4015, 0.6392, 0.379], ["O", 0.6186, 0.3293, 0.6542], ["O", 0.1895, 0.0285, 0.5219], ["O", 0.2201, 0.8519, 0.4416], ["O", 0.811, 0.0617, 0.4216], ["N", 0.1337, 0.2553, 0.6781], ["O", 0.3518, 0.1425, 0.42], ["N", 0.9398, 0.3077, 0.372], ["Al", 0.8922, 0.3673, 0.8614], ["Al", 0.3289, 0.5554, 0.2721], ["O", 0.6953, 0.7902, 0.5822], ["N", 0.715, 0.5728, 0.8543], ["Al", 0.9066, 0.4308, 0.7396], ["Al", 0.1983, 0.8968, 0.7388], ["O", 0.7252, 0.7919, 0.4343], ["Al", 0.6801, 0.6919, 0.8181], ["O", 0.5576, 0.4869, 0.5741], ["Al", 0.4611, 0.9546, 0.7396], ["O", 0.5517, 0.7406, 0.8419], ["Al", 0.4291, 0.2007, 0.777], ["O", 0.3418, 0.7286, 0.5118], ["Al", 0.9081, 0.1781, 0.7998], ["Al", 0.4988, 0.8852, 0.3376], ["O", 0.7222, 0.2643, 0.8894], ["Al", 0.3501, 0.1055, 0.5594], ["Al", 0.5102, 0.0067, 0.6213], ["O", 0.1938, 0.0539, 0.7107], ["N", 0.6701, 0.1458, 0.5848], ["O", 0.6608, 0.8201, 0.6867], ["Al", 0.9505, 0.2254, 0.6689], ["O", 0.4808, 0.307, 0.3496], ["Al", 0.1491, 0.2912, 0.8562], ["O", 0.7083, 0.258, 0.4806], ["O", 0.1983, 0.2867, 0.3898], ["O", 0.4327, 0.4809, 0.2754], ["Al", 0.0785, 0.5044, 0.3561], ["O", 0.2188, 0.2056, 0.8984], ["O", 0.5709, 0.0329, 0.6852], ["Al", 0.7997, 0.1168, 0.3527], ["O", 0.3455, 0.5856, 0.759], ["Al", 0.2091, 0.0003, 0.4534], ["O", 0.8068, 0.4624, 0.5703], ["O", 0.2463, 0.3958, 0.5696], ["O", 0.8371, 0.5422, 0.7504], ["Al", 0.6261, 0.9233, 0.8336], ["O", 0.2803, 0.9785, 0.894], ["Al", 0.2136, 0.4118, 0.442], ["Al", 0.6651, 0.3808, 0.5184], ["Al", 0.7031, 0.9872, 0.7072], ["O", 0.0655, 0.7816, 0.6916], ["O", 0.5975, 0.2999, 0.7917], ["Al", 0.8951, 0.8224, 0.4483], ["N", 0.8996, 0.7681, 0.5207], ["Al", 0.855, 0.569, 0.4459], ["O", 0.2871, 0.7443, 0.834], ["Al", 0.1712, 0.1218, 0.6453], ["N", 0.944, 0.0822, 0.533], ["O", 0.5446, 0.6583, 0.5047], ["Al", 0.4788, 0.1525, 0.3703], ["Al", 0.1625, 0.1845, 0.7413], ["Al", 0.6245, 0.6467, 0.6952], ["O", 0.9883, 0.547, 0.8628], ["O", 0.2942, 0.6146, 0.2144], ["Al", 0.2986, 0.7479, 0.4457], ["O", 0.8465, 0.82, 0.7821], ["Al", 0.5464, 0.4848, 0.3228], ["N", 0.4789, 0.8229, 0.4083], ["O", 0.6324, 0.9519, 0.5056], ["N", 0.5982, 0.5727, 0.7624], ["O", 0.0354, 0.0002, 0.4414], ["O", 0.8042, 0.7107, 0.6759], ["O", 0.9905, 0.9306, 0.8844], ["Al", 0.8168, 0.1015, 0.5775], ["Al", 0.0817, 0.2807, 0.3413], ["O", 0.4835, 0.2591, 0.5246], ["O", 0.4587, 0.8373, 0.5964], ["N", 0.2235, 0.5682, 0.4105], ["O", 0.284, 0.463, 0.854], ["N", 0.3317, 0.227, 0.6053], ["O", 0.9549, 0.1135, 0.3187], ["Al", 0.3575, 0.9324, 0.8473], ["O", 0.0252, 0.6107, 0.3276], ["Al", 0.1557, 0.0198, 0.9071], ["O", 0.8648, 0.1253, 0.7312], ["Al", 0.6905, 0.652, 0.5404], ["O", 0.0729, 0.7928, 0.7876], ["Al", 0.9422, 0.9664, 0.8254], ["Al", 0.0081, 0.955, 0.5464], ["O", 0.305, 0.8111, 0.7178], ["Al", 0.5288, 0.7839, 0.5431], ["N", 0.3932, 0.9831, 0.3285], ["Al", 0.7582, 0.3283, 0.6227], ["O", 0.8005, 0.4523, 0.3937], ["O", 0.8054, 0.0123, 0.8355], ["N", 0.4483, 0.4887, 0.672], ["O", 0.7249, 0.5754, 0.3122], ["O", 0.0621, 0.3032, 0.4781], ["O", 0.3406, 0.2936, 0.7642], ["Al", 0.9661, 0.1168, 0.4609], ["O", 0.9583, 0.2783, 0.5964], ["Al", 0.9564, 0.6295, 0.5416], ["Al", 0.2671, 0.43, 0.6416], ["O", 0.3408, 0.3716, 0.4736], ["Al", 0.3765, 0.321, 0.4047], ["Al", 0.4156, 0.4725, 0.7442], ["H", 0.9407, 0.0391, 0.2953], ["H", 0.2907, 0.9165, 0.3388], ["H", 0.3895, 0.005, 0.2898], ["H", 0.2161, 0.6309, 0.2169], ["H", 0.6026, 0.0984, 0.8786], ["H", 0.2979, 0.2737, 0.9192], ["H", 0.6671, 0.3104, 0.8856], ["H", 0.7942, 0.5992, 0.8801]]}, "definitions": "The barrier for holes is the channel's valence edge less the insulator's, and that for electrons is the insulator's conduction edge less the channel's. By our own rule, the glass's valence edge passes over one filled level for every 20 anions, which in oxides usually puts it 0.2 to 0.7 eV under the highest, and with nitrogen can put it further. Its conduction edge passes over up to as many empty levels that are spread over fewer than ten atoms.", "run_times": ["r²SCAN and HSE06 on the channel in our DFT code, 2 runs (3 to 12 atoms): 22 to 28 s each on 16 vCPUs (AMD EPYC, Intel Xeon).", "melt, quench and vibrations of the glass with PET-MAD, 6 runs (130 atoms): 1,934 to 3,005 s each on 4 vCPUs (AMD EPYC).", "r²SCAN relaxation of the glass in our DFT code, 6 runs (130 atoms): 76 to 394 s each on 16 vCPUs (AMD EPYC, Intel Xeon).", "levels of the glass in our DFT code, once with HSE06 and twice with dielectric-dependent PBE0, 6 runs (130 atoms): 138 to 437 s each on 16 vCPUs (AMD EPYC, Intel Xeon).", "melt and quench of the film with PET-MAD, 16 runs (151 atoms): 1,506 to 2,755 s each on 4 vCPUs (AMD EPYC, Intel Xeon).", "relaxation of the sheet on the film with PET-MAD and D3, 16 runs (187 atoms): 468 to 978 s each on 4 vCPUs (AMD EPYC, Intel Xeon).", "r²SCAN+rVV10 relaxation of the stack in our DFT code, 16 runs (187 atoms): 49 to 110 s each on 16 vCPUs (AMD EPYC, Intel Xeon)."]}